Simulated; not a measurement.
{"formula": "Hf5GaSb3", "space_group": "P6_3/mcm", "property": "relaxed structure and formation energy", "method": {"name": "r²SCAN", "program": "dft", "known_error": "On compounds other than oxides and halides in our tests, it missed measured formation enthalpies by 0.06 eV per atom and volumes by 1.6% on average. Its competing phases and elements may have used one too. Put on one zero, their energies agreed within 0.13 meV per atom in nine of ten, but about one magnetic run in fifty ended in another state."}, "notes": ["A learned potential took the relaxation's first steps, and DFT finished it. No distortion of lower symmetry was looked for, except any that an order of spins or orbitals brings, so the crystal may be unstable against one.", "The values with spin–orbit coupling rest on a further run, with no atom moved. All the others leave it out.", "The hull is built from a list of measured and predicted phases of these elements, in the same method. Most of those were relaxed by a learned potential and then loosely by DFT, which in a few left the potential's cell as it was.", "In our tests the cohesive energies of 22 transition metals missed by 0.4 eV per atom on average, and a compound carries its elements' errors in proportion.", "The states at the Fermi level are averaged over about 0.1 eV.", "A label such as Hf1 counts that element's sites, in the structure's order.", "The formation energy is relative to hcp Hf, α-Ga and rhombohedral Sb.", "Our list of phases has no other structure of this formula, so none was compared."], "structure": {"cell": {"a": 8.583, "c": 5.76}, "sites": [["Hf", "4d", "1/3", "2/3", 0], ["Hf", "6g", 0.2682, 0, 0.25], ["Ga", "2b", 0, 0, 0], ["Sb", "6g", 0.6098, 0, 0.25]], "relaxed_in": "r²SCAN", "before_relaxation": {"source": "a calculated one from the Materials Cloud three-dimensional crystals database, as copied in the data set Massive Atomic Diversity", "space_group": "P6_3/mcm", "cell": {"a": 8.524, "c": 5.722}, "sites": [["Hf", "4d", "1/3", "2/3", 0], ["Hf", "6g", 0.2691, 0, 0.25], ["Ga", "2b", 0, 0, 0], ["Sb", "6g", 0.6106, 0, 0.25]]}}, "values": {"formation_energy_eV_per_atom": -0.624, "energy_above_hull_meV_per_atom": 0, "cohesive_energy_eV_per_atom": 5.32, "band_gap_eV": 0.0, "states_at_fermi_level_per_eV_per_atom": 0.35, "unenhanced_sommerfeld_coefficient_mJ_per_K2_per_mol_of_atoms": 0.82, "density_g_per_cm3": 12.0, "volume_Å3_per_atom": 20.42, "magnetic_order": "none", "formation_energy_with_spin_orbit_eV_per_atom": -0.628, "band_gap_with_spin_orbit_eV": 0.0, "states_at_fermi_level_with_spin_orbit_per_eV_per_atom": 0.28, "dimensions_of_bonding": 3, "is_polar": false, "nearest_neighbours_Å": {"Hf–Ga": 2.72, "Hf–Hf": 2.88, "Hf–Sb": 2.93}, "neighbours": {"Hf1": "8 Hf (2 at 2.88 and 6 at 3.49 Å) and 6 Sb at 3.02 Å", "Hf2": "2 Ga at 2.72 Å, 5 Sb (1 at 2.93, 2 at 2.97 and 2 at 3.06 Å) and 8 Hf (4 at 3.49 and 4 at 3.69 Å)", "Ga": "6 Hf at 2.72 Å and 2 Ga at 2.88 Å", "Sb": "9 Hf at 2.93 to 3.06 Å and 2 Sb at 3.44 Å"}, "shortest_distances_of_other_pairs_Å": {"Ga–Sb": 3.65}, "lowest_mixture_of_other_formulas": [{"formula": "HfSb", "space_group": "Cmcm", "share_of_atoms": 0.37, "formation_energy_eV_per_atom": -0.624, "structure_is_from": "the Materials Project"}, {"formula": "Hf5Ga2Sb2", "space_group": "Cmce", "share_of_atoms": 0.333, "formation_energy_eV_per_atom": -0.612, "structure_is_from": "Alexandria"}, {"formula": "Hf5GaSb2", "space_group": "I4/mcm", "share_of_atoms": 0.296, "formation_energy_eV_per_atom": -0.61, "structure_is_from": "our own calculations"}], "energy_above_that_mixture_meV_per_atom": -8}, "measured": ["Measured: density 12.398 g/cm³ (hexagonal, X-ray density)."], "notes_on_the_results": {"notes": ["The relaxed crystal is itself among the listed phases, one from our own calculations.", "No lower state came from starting with parallel spins."]}, "run_times": {"relaxation_and_ground_state": ["r²SCAN single point, 4 runs (18 atoms): from 18 s (96 k-points, light settings) to 55 s (36 k-points, spin-polarised) on 4 vCPUs (AMD EPYC), summing to 2.5 min.", "r²SCAN single point (18 atoms, 324 k-points): 15 s on 16 vCPUs (AMD EPYC).", "r²SCAN relaxation, 2 runs (18 atoms): 16 s (175 k-points, 4 steps) and 20 s (324 k-points, 3 steps) on 16 vCPUs (AMD EPYC).", "r²SCAN single point with band energies (18 atoms, 175 k-points, bands at 78 k-points): 31 s on 16 vCPUs (AMD EPYC).", "r²SCAN single point with density of states (18 atoms, 80 k-points, 640-point k-mesh for the density of states): 18 s on 16 vCPUs (AMD EPYC).", "r²SCAN+SOC single point with density of states (18 atoms, 80 k-points, 640-point k-mesh for the density of states): 72 s on 16 vCPUs (AMD EPYC).", "Together these used 56 vCPU-minutes."]}}